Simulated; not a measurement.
{"material": "amorphous SiO₂/largely crystalline HfO₂ with an oxide layer of 75% Be and 25% Th", "family": "dipole layers between amorphous silica and largely crystalline hafnia", "design": {"dopant": "Be", "codopant": "Th", "share": 25}, "added_cations_1e14_per_cm2": {"Be": 5.44, "Th": 1.81}, "method": "Learned potentials made this structure. NEP89 quenched the two films, and PET-MAD relaxed them, and then, with every mass set to 25 u, melted the middle of the stack at 5000 K, held it at 3200 K for 4.5 ps, cooled it to 1400 K in 9 ps and then to 100 K, and relaxed it. r²SCAN at 500 eV (PAW, Γ point, dipole correction) then relaxed it for up to 12 steps, towards 0.12 eV/Å. Atoms tagged 0 stayed where the potentials put them, and those tagged 2 moved as one body. The undoped stacks' and crystalline oxides' values were calculated beforehand in the DFT code, with the same PAW files. A threshold shift is the vacuum step of a blank, which is the same stack with a layer of HfO₂, less this stack's.", "check_against_measurements": "This method missed its check: for six elements, differences between mean shifts were 0.32 V off, where 0.25 was allowed and predicting no change gives 0.44. That supports a large change's direction, and not its size. The other quantities are unchecked. No measured shift was compared for Be. No measured shift was compared for Th.", "limits": "There is no silicon channel, gate metal or fixed charge, and the layer was put at the interface by hand. The potentials have no explicit long-range electrostatics. PET-MAD's energies favour large dipoles more than r²SCAN's do, so it probably exaggerates differences between layers. The slab's free faces can set its gap. The melt's height is fixed by an assumed volume for each oxide, which the added thickness mostly repeats.", "note": "This is one small glass. Its step scatters from glass to glass by 0.6 to 1.2 V, depending on the layer, so only the mean of many is a prediction. A state's shares are as the DFT code divides it among the atoms, and another division would give other shares.", "zero_of_the_shifts": "The blank only adds HfO₂ to HfO₂, which should shift nothing, yet its vacuum step lies 0.26 ± 0.05 V from that of the stack with no layer, for an unknown cause. So the zero of these shifts is unsure by about that much, and those from the blank were mostly more negative than the measured ones. This layer's mean shift is negative from the blank and positive from the stack with no layer, so the calculation doesn't show which way it moves a threshold.", "threshold_shift_of_all_cells_V": {"mean": -0.109, "standard_error": 0.065, "cells": 127, "mean_from_the_stack_with_no_layer": 0.157}, "r2SCAN": {"vacuum_step_hafnia_less_silica_eV": -1.227, "slab_gap_eV": 4.002, "highest_filled_state_shares": {"Si": 0.04, "O": 0.94, "Hf": 0.0, "Th": 0.0, "Be": 0.02}, "lowest_empty_state_shares": {"Si": 0.01, "O": 0.22, "Hf": 0.01, "Th": 0.75, "Be": 0.01}, "threshold_shift_V": -0.626, "largest_force_left_eV_per_angstrom": 0.092, "dopants": {"Be": {"effective_coordination_number": 3.35, "oxygen_bond_angstrom": 1.595, "share_of_its_oxygens_on_Si": 0.39, "share_of_its_oxygens_on_Hf": 0.72}, "Th": {"effective_coordination_number": 4.84, "oxygen_bond_angstrom": 2.32, "share_of_its_oxygens_on_Si": 0.6, "share_of_its_oxygens_on_Hf": 0.4}}, "Si_O_Si_bridges": 42, "oxygens_on_one_Si": 12, "O_O_bonds": 0}, "structure_from_the_learned_potentials": {"cell_angstrom": [10.5, 10.5, 28.0], "elements": "Si Si Si O O O O O Si O O O O O O O O O Si O Si O O O Si O O O O O Si O Si O O Si Si O Si Si Si O O O Si O O O Si O O Si O Si Si O O O O O O O O Si O O O Si Si O Si Si Hf O O Hf Hf O Hf O O O O O O Hf O Hf O Hf Hf O O Hf Hf O O O O Hf O O Hf O O O O Hf Hf Hf O Hf O O O O O Hf O O O O O Hf O Hf Hf O Hf O O O Hf O Hf O O O O O Hf O O O Th Be O Be Be O O O Th O O Be O O Be Be O O", "tags": "101000110010010110110100101010110101100011110110011011010001100101011000122122212221121222221212122211121121112211112121112121221111222221211121111111111111111111", "positions_angstrom": [[3.543, 8.901, 12.134], [5.356, 6.507, 5.819], [5.466, 1.793, 9.172], [4.18, 5.397, 5.658], [1.628, 4.806, 5.586], [1.114, 8.47, 7.753], [4.665, 2.849, 10.097], [6.557, 6.529, 11.697], [8.049, 5.33, 6.03], [6.78, 2.412, 8.483], [1.669, 3.798, 13.852], [6.089, 2.103, 5.966], [2.906, 4.525, 7.882], [3.589, 9.215, 16.067], [0.042, 10.028, 5.954], [8.618, 3.078, 11.574], [3.863, 7.362, 11.55], [6.75, 5.894, 5.225], [3.37, 5.455, 9.14], [5.645, 1.052, 12.784], [1.043, 8.726, 6.16], [5.626, 7.968, 9.694], [2.514, 9.02, 5.601], [9.442, 9.755, 8.287], [0.728, 1.818, 9.433], [4.476, 9.098, 7.505], [2.015, 9.418, 12.187], [7.927, 3.803, 6.539], [1.016, 1.171, 13.107], [8.487, 1.21, 6.736], [9.62, 4.09, 10.766], [0.42, 0.759, 10.627], [0.017, 8.71, 8.91], [10.407, 4.991, 11.819], [3.513, 2.834, 5.945], [2.173, 2.26, 13.497], [8.389, 3.198, 13.201], [0.571, 7.324, 5.5], [4.574, 1.642, 6.318], [4.758, 7.742, 8.339], [5.212, 6.83, 10.806], [10.447, 3.18, 9.721], [6.155, 0.683, 10.102], [7.817, 1.8, 13.869], [0.358, 5.767, 5.939], [2.304, 2.106, 9.546], [0.265, 8.855, 10.481], [5.62, 6.753, 7.401], [9.351, 6.058, 8.465], [2.641, 4.611, 10.346], [8.883, 5.114, 9.685], [4.083, 9.208, 5.924], [4.856, 5.555, 9.865], [3.128, 3.044, 10.58], [9.804, 0.37, 7.158], [9.467, 7.472, 9.178], [4.896, 7.964, 5.199], [0.142, 5.61, 7.56], [4.504, 1.344, 7.923], [7.066, 9.476, 11.829], [2.999, 2.544, 12.102], [0.369, 1.413, 7.862], [4.37, 0.25, 5.5], [6.999, 5.941, 13.225], [9.456, 5.36, 5.204], [9.864, 9.742, 12.715], [3.315, 7.041, 8.505], [0.734, 10.442, 12.033], [5.825, 0.062, 11.56], [8.207, 6.273, 7.351], [3.06, 4.377, 6.258], [7.349, 2.369, 6.947], [6.786, 7.813, 17.637], [9.912, 5.396, 22.744], [6.415, 8.203, 22.8], [7.907, 0.164, 18.732], [1.165, 9.354, 22.369], [9.914, 0.146, 22.746], [8.163, 4.104, 22.373], [6.558, 8.615, 15.804], [1.164, 7.885, 20.978], [1.162, 5.36, 20.786], [2.912, 5.397, 22.74], [9.934, 4.028, 18.949], [6.065, 4.13, 18.163], [2.914, 1.521, 21.27], [10.019, 0.965, 16.011], [8.166, 9.354, 22.373], [6.411, 2.954, 22.801], [6.413, 1.518, 21.275], [1.163, 4.105, 22.368], [8.161, 2.633, 20.987], [9.622, 8.143, 15.358], [2.914, 6.771, 21.27], [8.082, 4.886, 18.57], [4.672, 0.11, 20.788], [6.216, 9.303, 18.907], [2.915, 8.207, 22.796], [4.669, 5.361, 20.788], [4.664, 4.104, 22.371], [3.377, 3.84, 16.152], [2.917, 4.149, 18.674], [2.797, 7.844, 17.37], [8.164, 7.884, 20.984], [1.208, 6.45, 17.077], [8.578, 8.987, 17.807], [8.163, 5.357, 20.79], [4.816, 7.837, 15.062], [10.105, 7.797, 17.323], [2.901, 0.342, 17.043], [4.666, 7.885, 20.982], [9.911, 1.518, 21.273], [7.43, 0.7, 16.773], [7.2, 4.355, 13.271], [2.899, 6.686, 19.12], [6.47, 6.406, 19.201], [8.163, 0.108, 20.791], [10.168, 2.401, 17.431], [6.413, 5.395, 22.747], [9.615, 1.258, 18.998], [8.266, 6.37, 17.249], [1.719, 1.832, 17.702], [1.162, 0.11, 20.786], [1.894, 5.131, 15.414], [9.917, 8.206, 22.796], [6.316, 2.357, 17.117], [4.667, 9.354, 22.371], [1.161, 2.633, 20.979], [1.062, 5.184, 18.725], [4.388, 1.582, 17.124], [6.5, 1.537, 19.115], [10.097, 6.685, 19.121], [6.415, 6.768, 21.274], [4.664, 2.635, 20.981], [9.913, 6.769, 21.272], [6.414, 0.144, 22.749], [2.915, 0.147, 22.739], [0.948, 4.014, 16.906], [2.912, 2.957, 22.794], [8.423, 6.821, 13.363], [4.592, 5.381, 18.682], [3.491, 9.649, 18.575], [9.914, 2.956, 22.798], [8.246, 3.282, 17.229], [8.747, 8.207, 11.482], [4.797, 9.771, 19.375], [4.282, 8.876, 13.542], [4.078, 2.543, 15.541], [6.205, 1.855, 13.907], [5.638, 2.529, 15.178], [3.009, 1.658, 14.76], [9.649, 3.653, 14.011], [8.618, 10.3, 15.023], [4.374, 9.904, 11.202], [0.348, 5.937, 14.332], [9.679, 6.895, 14.422], [1.172, 9.058, 17.375], [4.861, 6.99, 17.318], [0.182, 4.616, 13.344], [2.49, 3.26, 17.386], [3.11, 6.73, 15.49], [5.844, 6.352, 14.215]]}, "structure_after_r2SCAN": {"cell_angstrom": [10.5, 10.5, 28.0], "elements": "Si Si Si O O O O O Si O O O O O O O O O Si O Si O O O Si O O O O O Si O Si O O Si Si O Si Si Si O O O Si O O O Si O O Si O Si Si O O O O O O O O Si O O O Si Si O Si Si Hf O O Hf Hf O Hf O O O O O O Hf O Hf O Hf Hf O O Hf Hf O O O O Hf O O Hf O O O O Hf Hf Hf O Hf O O O O O Hf O O O O O Hf O Hf Hf O Hf O O O Hf O Hf O O O O O Hf O O O Th Be O Be Be O O O Th O O Be O O Be Be O O", "tags": "101000110010010110110100101010110101100011110110011011010001100101011000122122212221121222221212122211121121112211112121112121221111222221211121111111111111111111", "positions_angstrom": [[3.449, 9.031, 12.042], [5.356, 6.507, 5.819], [5.45, 1.83, 9.17], [4.18, 5.397, 5.658], [1.628, 4.806, 5.586], [1.114, 8.47, 7.753], [4.63, 2.902, 10.065], [6.43, 6.687, 11.741], [8.049, 5.33, 6.03], [6.78, 2.412, 8.483], [1.573, 3.991, 13.793], [6.089, 2.103, 5.966], [2.906, 4.525, 7.882], [3.541, 9.557, 15.889], [0.042, 10.028, 5.954], [8.567, 3.154, 11.558], [3.727, 7.483, 11.466], [6.75, 5.894, 5.225], [3.353, 5.47, 9.137], [5.46, 1.193, 12.78], [1.043, 8.726, 6.16], [5.605, 8.016, 9.694], [2.514, 9.02, 5.601], [9.442, 9.755, 8.287], [0.696, 1.864, 9.417], [4.476, 9.098, 7.505], [1.943, 9.578, 12.218], [7.927, 3.803, 6.539], [0.935, 1.361, 13.057], [8.487, 1.21, 6.736], [9.579, 4.131, 10.731], [0.329, 0.82, 10.602], [0.017, 8.71, 8.91], [10.383, 5.035, 11.759], [3.513, 2.834, 5.945], [2.076, 2.457, 13.466], [8.298, 3.37, 13.165], [0.571, 7.324, 5.5], [4.574, 1.642, 6.318], [4.758, 7.742, 8.339], [5.114, 6.919, 10.815], [10.41, 3.224, 9.683], [6.146, 0.761, 10.143], [7.653, 2.001, 13.799], [0.358, 5.767, 5.939], [2.27, 2.126, 9.577], [0.254, 8.888, 10.474], [5.62, 6.753, 7.401], [9.351, 6.058, 8.465], [2.593, 4.653, 10.332], [8.819, 5.12, 9.652], [4.083, 9.208, 5.924], [4.817, 5.604, 9.909], [3.099, 3.097, 10.571], [9.804, 0.37, 7.158], [9.471, 7.473, 9.17], [4.896, 7.964, 5.199], [0.142, 5.61, 7.56], [4.504, 1.344, 7.923], [6.926, 9.612, 11.939], [2.978, 2.668, 12.114], [0.369, 1.413, 7.862], [4.37, 0.25, 5.5], [6.936, 6.128, 13.235], [9.456, 5.36, 5.204], [9.771, 9.901, 12.658], [3.315, 7.041, 8.505], [0.659, 10.593, 12.039], [5.697, 0.18, 11.586], [8.207, 6.273, 7.351], [3.06, 4.377, 6.258], [7.349, 2.369, 6.947], [6.732, 8.205, 17.541], [9.82, 5.827, 22.593], [6.323, 8.634, 22.649], [7.819, 0.575, 18.584], [1.074, 9.785, 22.218], [9.822, 0.577, 22.594], [8.071, 4.535, 22.222], [6.535, 8.98, 15.673], [1.072, 8.316, 20.827], [1.07, 5.791, 20.635], [2.821, 5.828, 22.589], [9.818, 4.451, 18.803], [5.948, 4.519, 18.03], [2.822, 1.952, 21.119], [9.868, 1.263, 15.926], [8.074, 9.784, 22.222], [6.319, 3.385, 22.65], [6.321, 1.948, 21.124], [1.071, 4.536, 22.217], [8.069, 3.064, 20.836], [9.57, 8.384, 15.234], [2.823, 7.202, 21.119], [7.965, 5.249, 18.43], [4.58, 0.541, 20.636], [6.155, 9.702, 18.795], [2.823, 8.638, 22.644], [4.577, 5.792, 20.637], [4.572, 4.535, 22.219], [3.27, 4.149, 16.021], [2.812, 4.558, 18.52], [2.73, 8.239, 17.224], [8.072, 8.314, 20.833], [1.132, 6.834, 16.92], [8.512, 9.416, 17.601], [8.071, 5.788, 20.639], [4.787, 8.111, 14.995], [10.059, 8.189, 17.193], [2.777, 0.71, 16.825], [4.574, 8.316, 20.831], [9.82, 1.949, 21.122], [7.275, 1.079, 16.654], [7.132, 4.544, 13.187], [2.824, 7.093, 18.972], [6.375, 6.801, 19.06], [8.071, 0.539, 20.639], [10.065, 2.761, 17.243], [6.321, 5.826, 22.596], [9.515, 1.683, 18.85], [8.201, 6.761, 17.163], [1.617, 2.204, 17.556], [1.07, 0.541, 20.635], [1.831, 5.452, 15.291], [9.825, 8.637, 22.645], [6.197, 2.743, 16.981], [4.576, 9.785, 22.22], [1.07, 3.064, 20.828], [0.953, 5.581, 18.584], [4.281, 1.944, 17.013], [6.406, 1.946, 18.976], [10.058, 7.138, 18.987], [6.323, 7.199, 21.123], [4.572, 3.066, 20.83], [9.821, 7.2, 21.121], [6.322, 0.575, 22.598], [2.823, 0.578, 22.588], [0.848, 4.391, 16.778], [2.82, 3.388, 22.643], [8.365, 6.998, 13.294], [4.493, 5.78, 18.544], [3.438, 10.02, 18.392], [9.822, 3.387, 22.646], [8.135, 3.665, 17.08], [8.631, 8.408, 11.417], [4.719, 10.203, 19.213], [4.297, 9.012, 13.386], [3.968, 2.825, 15.496], [6.049, 2.088, 13.822], [5.496, 2.85, 15.041], [2.872, 1.872, 14.772], [9.544, 3.829, 14.003], [8.437, 10.522, 14.974], [4.265, 10.037, 11.095], [0.262, 6.148, 14.2], [9.61, 7.121, 14.331], [1.116, 9.468, 17.194], [4.81, 7.391, 17.18], [0.099, 4.759, 13.301], [2.362, 3.627, 17.263], [3.063, 7.037, 15.376], [5.86, 6.554, 14.308]]}, "run_times": ["melt and quench of 2 cells with the learned potential PET-MAD, 64 runs (162 atoms): 2,350 to 7,315 s each on 4 vCPUs (AMD EPYC, Intel Xeon).", "r²SCAN relaxation, 128 runs (162 atoms): 141 to 1,270 s each on 16 vCPUs (AMD EPYC, Intel Xeon).", "HSE06 single point, 4 runs (162 atoms): 645 to 1,052 s each on 16 vCPUs (AMD EPYC, Intel Xeon)."]}